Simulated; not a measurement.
{"formula": "Ca2NiIr4P3", "space_group": "P-4m2", "property": "Mössbauer parameters", "of": {"nucleus": "193Ir"}, "method": {"name": "r²SCAN", "program": "dft", "known_error": "These runs use the DFT code's usual PAW data, as the ground state did."}, "notes": ["The hyperfine field rests on the calculated magnetic order, leaves out its orbital and dipolar parts, which can be as large, and isn't given as a value. It has hardly been tested at this nucleus, and may be several times off.", "Spin–orbit coupling is left out, which can move the gradients at and beside Ir. In our tests it moved some heavy elements' by next to nothing, and Bi's in Bi₂Se₃ by over half.", "The gradients are those of the magnetic state, whose order, uneven filling of the orbitals or slight distortion can give a site a gradient or an asymmetry that the structure's symmetry forbids.", "The remaining notes are on the crystal's structure and ground state.", "r²SCAN can give a metal moments that are too large, or that the real one lacks, and can choose the wrong order."], "caution": "Some of these results are doubtful; see the notes after them.", "values": {"sites": {"Ir1": {"isomer_shift_mm_per_s": -0.75, "quadrupole_splitting_mm_per_s": 0.16, "Vzz_1e21_V_per_m2": 1.02, "asymmetry": 0, "Vzz_axis": "along c", "contact_hyperfine_field_T": null}, "Ir2": {"isomer_shift_mm_per_s": -0.8, "quadrupole_splitting_mm_per_s": 0.75, "Vzz_1e21_V_per_m2": 4.89, "asymmetry": 0, "Vzz_axis": "along c", "contact_hyperfine_field_T": null}, "Ir3": {"isomer_shift_mm_per_s": 0.95, "quadrupole_splitting_mm_per_s": 3.54, "Vzz_1e21_V_per_m2": 22.5, "asymmetry": 0.33, "Vzz_axis": "at right angles to c", "contact_hyperfine_field_T": null}}, "mean_isomer_shift_mm_per_s": 0.09}, "structure": {"cell": {"a": 4.066, "c": 9.645}, "sites": [["Ca", "2g", 0, 0.5, 0.2419], ["Ni", "1a", 0, 0, 0], ["Ir", "1c", 0.5, 0.5, 0.5], ["Ir", "1d", 0, 0, 0.5], ["Ir", "2g", 0, 0.5, 0.8707], ["P", "1b", 0.5, 0.5, 0], ["P", "2g", 0, 0.5, 0.6371]], "relaxed_in": "r²SCAN", "starting_structure": "a calculated one from the Alexandria database"}, "ground_state": {"method": "r²SCAN", "program": "dft", "energy_above_hull_meV_per_atom": 46, "magnetic_order": "antiferromagnetic"}, "notes_on_the_results": {"notes": ["The parameters are for atoms at rest. Velocities are for the γ ray of 73 keV. The splitting has the sign of eQVzz, for the ground level's tabulated quadrupole moment Q of +751 mb (Stone, IAEA, INDC(NDS)-0833, 2021). A site's number counts its element's sites in the structure's order.", "At Ir1, a coarser mesh of k-points changes the quadrupole splitting by 0.01 mm/s.", "At Ir1 the calculation gives a contact hyperfine field of zero.", "At Ir2 the calculation gives a contact hyperfine field of zero.", "At Ir3 the calculation gives a contact hyperfine field of size 29.0 T.", "By Löwdin's projections in the DFT code, Ir1's d orbitals hold 8.10 electrons, and dxy + dx²−y² − (dxz + dyz)/2 − dz² is −0.24, with z along the axis of Vzz; Ir2's d orbitals hold 8.10 electrons, and dxy + dx²−y² − (dxz + dyz)/2 − dz² is −0.21, with z along the axis of Vzz; Ir3's d orbitals hold 8.14 electrons, and dxy + dx²−y² − (dxz + dyz)/2 − dz² is −0.10, with z along the axis of Vzz. These counts move charge from anions to cations, so they compare only between sites with like neighbours, and to about 0.03 electron. A positive imbalance makes Vzz more positive, but uneven p orbitals, which aren't counted, often outweigh it.", "The isomer shift is against Ir metal, from the density at the nucleus by a straight line that is fitted to the measured shifts of 7 sites. So few sites make the known error itself unsure, and five of them are complex ions, which we calculated in salts of our own choice."]}, "run_times": {"this_property": ["r²SCAN single point with electric field gradients (20 atoms, 576 k-points, spin-polarised): 2.5 min on 16 vCPUs (Intel Xeon).", "r²SCAN single point with electric field gradients on a coarser k-mesh as a check (20 atoms, 288 k-points, spin-polarised): 7.7 min on 4 vCPUs (Intel Xeon).", "r²SCAN single point (20 atoms, 288 k-points, spin-polarised): 55 s on 16 vCPUs (AMD EPYC).", "Together these used 85 vCPU-minutes."]}}